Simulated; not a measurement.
{"formula": "Ba2AgF8", "space_group": "Immm", "property": "lattice thermal conductivity", "of": {"temperature_K": 600}, "method": {"name": "the phonons' Boltzmann equation with three-phonon, four-phonon and isotope scattering but none by spins, and wave-like tunnelling between branches, on forces from r²SCAN", "program": "The DFT code, phono3py 4.13 and FourPhonon 1.3, with our own scripts for the force constants", "known_error": "In our tests near 300 K, some in PBEsol, crystals that were too anharmonic for this method or had imaginary modes came out at 0.3 to 4 times the measured value."}, "notes": ["The crystal is taken as perfectly ordered, and any mixing of its elements on one kind of site, as in a solid solution, would usually lower the conductivity, and greatly if their masses differ widely.", "An element's sites are numbered in the order in which the structure lists them.", "Wavevectors q are in the reciprocal axes of the conventional cell.", "The remaining notes are on the crystal's structure and ground state.", "Where the moments lie on non-metals, the gap in r²SCAN can be far narrower than a hybrid functional's.", "r²SCAN can choose the wrong magnetic order, or give one to a crystal that really has none."], "caution": "Some of these results are doubtful; see the notes after them.", "values": {"conductivity_W_per_m_K": null}, "structure": {"cell": {"a": 4.692, "b": 5.313, "c": 13.539}, "sites": [["Ag", "2a", 0, 0, 0], ["Ba", "4i", 0, 0, 0.3189], ["F", "4h", 0, 0.1891, 0.5], ["F", "4j", 0.5, 0, 0.2204], ["F", "8l", 0, 0.2412, 0.1072]], "relaxed_in": "r²SCAN", "starting_structure": "a calculated one from the Alexandria database"}, "ground_state": {"method": "r²SCAN", "program": "dft", "energy_above_hull_meV_per_atom": 40, "magnetic_order": "antiferromagnetic"}, "notes_on_the_results": {"notes": ["The conductivity isn't settled, since in displacements as large as thermal motion's at 600 K the cubic forces are 37.9% of the harmonic ones, and we trust force constants of the lattice at rest only up to 30%. The fitted force constants give no imaginary phonon.", "Its phonons' widths are on average 13.6% of their frequencies, where we trust this perturbation theory only up to 8%. Without four-phonon scattering, whose calculated rates are unsure once they are so high, the mean width would be 8.1%. The solution itself came to 0.76 W/(m K), as a mean over directions. That and the figures below may be far off, and count as no values. In our tests, crystals that were too anharmonic mostly came out at 0.4 to 0.9 times their measured conductivities, but CuI at 4 times. The force constants were fitted to the forces in 62 randomly displaced supercells, with Born charges found by perturbation theory with PBEsol, on the crystal as relaxed in that.", "By direction, the solution came to 0.67 W/(m K) along a, 0.91 along b and 0.68 along c.", "The forces are those of the antiferromagnetic state that was calculated, at 0 K. Its spins then have less symmetry than the crystal, so the fit averages the force constants over their domains, and misses the harmonic forces by 5.7%. Heat that the spins carry is left out, and so is their scattering of phonons. That scattering would lower the lattice's part, above all where the spins are disordered. In our test at 300 K, MnF₂, MnO and MnTe, and NiO and Fe₂O₃ with a U, came out at 0.7 to 1.4 times their measured conductivities, but Cr₂O₃ at 3.4 times.", "The heat capacity is 2.62 MJ/(m³ K). In displacements as large as classical thermal motion's, the cubic forces are 38% of the harmonic ones. The strongest bonds set that figure, which says little of a loosely held atom. Over all the modes, most of which carry little heat, the phonons' widths are on average 13.6% of their frequencies, and would be 8.1% without four-phonon scattering. Four-phonon collisions make 27% of the scattering of those that carry the heat.", "Half of the heat is carried by phonons below 48 cm⁻¹, and nine tenths below 211, in a spectrum that reaches 592 and whose widest gap runs from 375 to 452. Half is carried by free paths of over 2.2 nm, in modes that hold 1.3% of the heat capacity. Half is carried by phonons that are faster than 1.8 km/s, and half by those that live longer than 1.2 ps. These medians follow whichever modes still carry the heat, so more scattering can raise them.", "By frequency, in steps of 50 cm⁻¹ from zero, the shares of the heat are 53, 23, 10, 2, 5 and 2%, with 3% above 300. By branch, counted from the lowest at each wavevector, the first 6 carry 17, 27, 20, 4, 3 and 3%, and the other 27 together 26%.", "These are the 8 modes with the largest shares of the heat on this mesh of 726 wavevectors, each with its number of equivalent wavevectors, its frequency, speed and lifetime, and their joint share: branch 3 at q = (1/11, 1/11, 0), ×4, 32 cm⁻¹, 3.6 km/s, 4.7 ps, 2.9%; branch 2 at q = (0, 1/11, 0), ×2, 15 cm⁻¹, 2.6 km/s, 16 ps, 2.6%; branch 3 at q = (1/11, 0, 0), ×2, 26 cm⁻¹, 3.9 km/s, 5.3 ps, 2.3%; branch 3 at q = (1/11, 1/11, 1/3), ×8, 46 cm⁻¹, 3.5 km/s, 1.8 ps, 2.1%; branch 3 at q = (0, 1/11, 1/3), ×4, 41 cm⁻¹, 3.9 km/s, 2.3 ps, 2.0%; branch 2 at q = (0, 0, 1/3), ×2, 22 cm⁻¹, 2.7 km/s, 7.2 ps, 2.0%; branch 2 at q = (1/11, 0, 1/3), ×4, 25 cm⁻¹, 2.5 km/s, 5.4 ps, 1.9%; branch 1 at q = (1/11, 1/11, 0), ×4, 20 cm⁻¹, 2.3 km/s, 7.2 ps, 1.8%. The modes nearest Γ also stand for the longer waves that the mesh misses, so their shares, and those of the lowest frequencies, depend on the mesh. The four-phonon rates are sampled at random, so the lifetime and share of a mode that is scattered mostly that way can be far off.", "It would be 27% higher without four-phonon scattering, the same with one isotope of each element, and 1% lower by relaxation times, which treat every collision as resisting the flow. Tunnelling between modes gives 45% of it, or 0.34 W/(m K), which is left out of the shares of the heat above. Our own correction for the longest sound waves, which phono3py's mesh samples poorly, gives 6% of the conductivity. In grains of 100 nm, whose walls scatter every phonon, it is 0.73 W/(m K), or 96% as much. That includes 0.34 W/(m K) of tunnelling, which was calculated again with the walls' scattering added to the modes' widths. Of the heat in those grains, tunnelling aside, half is carried below 50 cm⁻¹ and nine tenths below 218, and the lowest three branches carry 61%. With tunnelling, the conductivity within such a grain is 0.64 W/(m K) along a, 0.88 along b and 0.66 along c. Tunnelling isn't calculated again for the mean values without four-phonon scattering and with one isotope of each element, but is held at 0.34 W/(m K).", "By the fitted force constants, the lowest optical mode at Γ is 57 cm⁻¹, moving the atoms mostly along b, with 66% of its kinetic energy on F (48% on F1 and 18% on F3) and 26% on Ag; and the lowest mode of the waves that double the cell, at the zone-boundary point q = (0, 0, 1), is 44 cm⁻¹, moving the atoms mostly along a, with 87% of its kinetic energy on Ba and 13% on F. A mode can be low because its atoms are heavy, so these shares needn't show which atom is held most loosely.", "At 600 K its phonons are strongly damped. Heat then also shifts their frequencies, which is left out, and can change the value by a third or more.", "A separate calculation of its harmonic spectrum, by frozen waves, found no imaginary mode at its own wavevectors.", "The remaining notes are on the crystal's structure and ground state.", "Started from a learned potential's guess instead, DFT relaxes the crystal into another form, with space group C2/m and 15.28 Å³ per atom, which is 29 meV per atom lower, and which the energy above the hull doesn't count."]}, "run_times": {"this_property": ["Drawing of randomly displaced supercells: 2 s on 4 vCPUs (Intel Xeon).", "r²SCAN single point, 66 runs (spin-polarised): from 19 s (66 atoms, 6 k-points) to 2.1 min (110 atoms, 6 k-points) on 16 vCPUs (AMD EPYC), summing to 58 min.", "PBEsol single point (22 atoms, 30 k-points, spin-polarised): 19 s on 4 vCPUs (AMD EPYC).", "PBEsol single point, 2 runs (22 atoms, spin-polarised): 19 s (120 k-points) and 25 s (192 k-points) on 16 vCPUs (AMD EPYC).", "PBEsol relaxation (22 atoms, 60 k-points, spin-polarised, 7 steps): 22 s on 16 vCPUs (AMD EPYC).", "PBEsol single point with band energies, 2 runs (22 atoms, 120 k-points, spin-polarised): 22 s (bands at 17 k-points) and 41 s (bands at 142 k-points) on 16 vCPUs (AMD EPYC).", "PBEsol DFPT permittivity and Born charges with their ground state (22 atoms, 120 k-points, further k-points of its own for the field's response, spin-polarised): 2.2 min on 16 vCPUs (AMD EPYC).", "phono3py and FourPhonon, phonon Boltzmann transport with three-phonon scattering and randomly sampled four-phonon processes, after a fit of force constants to given forces (11 atoms, 726 three-phonon q-points): 2.8 min on 16 vCPUs (AMD EPYC).", "Together these used 17 vCPU-hours."]}}